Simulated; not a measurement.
{"material": "amorphous AlN", "defect": "H in place of N", "method": "These results are calculated by density functional theory, in the hybrid HSE06 unless a key names another functional. The film is modelled by 6 periodic cells, with no surface, which were chosen from 12 for a low energy and a wide gap. First the learned potential PET-MAD-S 1.6 quenched them from the melt at about 100 K/ps, with springs to keep hot anions from pairing. r²SCAN then aged each by keeping whichever of over 100 local disturbances lowered it, and r²SCAN+rVV10 relaxed it to zero stress. Plain r²SCAN then relaxed its atoms once more. Each site is a random N atom of a cell. The film only relaxes about the defect, and isn't melted or annealed with it, so an impurity that was there during growth may be bonded otherwise. Our plane-wave PAW DFT code relaxed each charge at fixed volume and spin, first in r²SCAN (500 eV) from distorted starts and from the neighbouring charges' structures, and then in HSE06 (450 eV) from the best of those, at the k-point (¼, ¼, ¼), with Γ too for the band edges. Spin–orbit coupling and zero-point motion are left out. Charged cells have Kumagai and Oba's correction, and vertical levels that of Gake et al., both in our own code, with the film's dielectric constants from perturbation theory in r²SCAN, at Γ in one to three of its cells.", "known_error": "In our tests, mostly on vacancies, H and main-group guests in oxides and nitrides, a site's thermodynamic level in HSE06 moved by 0.05 eV in VASP at the same structures (root mean square), by 0.2 in a cell four times as large, and by 0.2 with 60% more starts, which moved a mean of six sites by 0.1. Most hardly moved, and a few by 1 eV or more. Those starts moved HSE06's vertical levels by 0.4 eV, and formation energies in both HSE06 and r²SCAN by 0.2, apart from two sites in Si₃N₄. Where we compared them, HSE06's gaps of such cells lay from about 1.5 eV under measured ones (SiO₂ and AlN) to about 1 over (Nb₂O₅), so whether a level near an edge is in a real film's gap isn't settled.", "check_against_measurements": "We found no measured level of an identified defect in an amorphous nitride. In HSE06, eleven vertical levels in amorphous oxides were 0.9 eV from measured absorption, photoemission and detrapping energies (root mean square), which misses our bar of 0.6, though an absorption also has the attraction that these leave out. The error in a change was 1.2 eV, against 2.1 for predicting none. HSE06's thermodynamic levels in two silicate glasses failed against redox potentials in melts: under 80% of pairs were in order, and changes were worse than predicting none. A melt compensates each charge and these cells don't, and the errors follow the defect's charge, by about 1 eV for each unit.", "definitions": "A level is the Fermi level at which two relaxed charges are equal in energy, whatever barrier lies between them. A vertical level keeps the atoms of its first charge, and has no attraction between electron and hole. Each method's edges are its own highest filled and lowest empty levels of the same cell with nothing added. They can be tail states, and they and the film's own traps can lie on the miscoordinated atoms that a fast quench leaves. U is the level at which a charge gains an electron less that at which it loses one. It is given only at sites where every carrier is on or beside the defect, so its mean needn't be the difference of the mean levels. A carrier counts as spread if under about half of it lies in a sphere of 15 atoms' volume. So small a cell can't hold a shallow, hydrogen-like state. A state with no unpaired electron is spin-restricted. Each method has its own state of each charge, which is the lowest that it found, except that one with a spread carrier has to be 0.7 eV lower to count, and one with a carrier trapped elsewhere 0.5 eV. Charges that weren't tried can be lower, as the film itself can trap further carriers. A bond is any contact within 0.45 Å of the covalent radii's sum that no third atom bridges at over 80°. Formation energies have the Fermi level at the method's own valence edge, and exchange atoms with H₂ molecules and N₂ molecules. They leave out what the glass itself gained, where undoing the defect shows a gain. An atom's spin or share is that in its Voronoi cell.", "charges_tried": ["+2", "+1", "0", "−1"], "site": "1 of 6", "place_angstrom": [8.68, 2.14, 4.41], "bonds_of_the_N_that_was_there_in_r2scan": "Al at 1.88, Al at 1.90, Al at 1.92, Al at 1.96 Å", "the_host_cells_atoms_by_number_of_bonds_in_r2scan": {"Al": {"3": 3, "4": 49, "5": 2}, "N": {"3": 2, "4": 51, "5": 1}}, "structure_before_relaxing_made_from_the_r2scan_host": {"lattice_angstrom": [[10.972, -0.127, -0.09], [-0.129, 10.337, -0.141], [-0.092, -0.14, 10.443]], "positions_angstrom": {"Al1": [5.47, 5.63, 4.34], "Al2": [7.01, 1.34, 4.86], "Al3": [6.74, 2.03, 1.72], "Al4": [10.19, 6.32, 4.29], "Al5": [3.84, 8.6, 9.27], "Al6": [10.75, 4.83, 9.37], "Al7": [0.8, 8.57, 9.4], "Al8": [9.38, 4.44, 1.67], "Al9": [1.65, 6.93, 5.14], "Al10": [2.84, 5.23, 2.66], "Al11": [7.05, 6.81, 0.55], "Al12": [7.99, 4.62, 7.83], "Al13": [0.64, 9.15, 3.95], "Al14": [5.4, 4.92, 1.94], "Al15": [9.89, 7.21, 7.39], "Al16": [7.62, 1.52, 7.86], "Al17": [5.3, 0.27, 7.46], "Al18": [8.82, 9.22, 3.79], "Al19": [3.38, 9.88, 4.87], "Al20": [5.1, 5.78, 8.97], "Al21": [0.51, 3.76, 3.93], "Al22": [2.85, 6.71, 0.05], "Al23": [0.71, 2.56, 0.64], "Al24": [5.67, 0.58, 10.02], "Al25": [2.01, 1.23, 3.03], "Al26": [10.78, 9.93, 0.9], "Al27": [3.81, 2.55, 0.87], "Al28": [4.61, 7.52, 6.63], "Al29": [10.83, 4.55, 6.49], "Al30": [7.0, 8.49, 8.48], "Al31": [8.34, 4.03, 4.35], "Al32": [1.98, 2.13, 6.27], "Al33": [9.34, 7.15, -0.18], "Al34": [4.79, 7.89, 2.25], "Al35": [5.08, 0.34, 2.57], "Al36": [6.36, 3.67, 9.68], "Al37": [7.57, 9.3, 1.2], "Al38": [2.52, 3.76, 8.76], "Al39": [2.58, 9.75, 1.14], "Al40": [0.64, 7.19, 1.79], "Al41": [4.37, 2.76, 3.86], "Al42": [7.81, 6.54, 2.83], "Al43": [3.14, 4.66, 5.68], "Al44": [10.6, 0.41, 8.47], "Al45": [9.1, 2.41, 10.29], "Al46": [0.74, 9.64, 6.51], "Al47": [8.67, 9.6, 6.28], "Al48": [2.26, 6.15, 7.94], "Al49": [7.73, 6.75, 5.73], "Al50": [2.4, 0.83, 9.16], "Al51": [5.85, 8.85, 4.79], "Al52": [9.99, 1.54, 5.62], "Al53": [9.47, 1.6, 2.7], "Al54": [5.18, 3.38, 6.76], "N55": [8.71, 6.1, 1.23], "N56": [3.77, 8.3, 0.71], "N57": [3.51, 0.99, 1.84], "N58": [4.13, 0.13, 9.01], "N59": [1.88, 8.89, 5.3], "N60": [8.19, 7.98, 7.05], "N61": [5.94, 7.04, 5.39], "N62": [6.19, 1.79, 6.59], "N63": [10.28, 0.98, 10.23], "N64": [6.8, 0.02, 8.61], "N65": [6.06, 4.54, 7.99], "N66": [1.33, 0.89, 7.56], "N67": [0.32, 3.02, 5.7], "N68": [9.24, 0.91, 7.22], "N69": [8.5, 4.9, 6.07], "N70": [7.76, 8.08, 10.09], "N71": [6.0, 5.39, 0.2], "N72": [1.4, 10.07, 10.19], "N73": [8.68, 7.36, 4.2], "N74": [1.93, 4.93, 4.28], "N75": [0.96, 4.72, 8.14], "N76": [0.52, 7.38, 3.55], "N77": [1.17, 9.91, 2.4], "N78": [2.24, 7.64, 8.94], "N79": [10.5, 3.85, 0.26], "N80": [7.4, 9.87, 4.85], "N81": [2.93, 1.44, 4.68], "N82": [0.0, 6.48, 6.11], "N83": [4.41, 6.22, 2.89], "N84": [2.27, 2.5, 10.09], "N85": [6.92, 4.95, 3.31], "N86": [10.84, 8.04, 0.34], "N87": [3.38, 5.31, 9.24], "N88": [8.44, 2.71, 1.56], "N89": [4.63, 9.35, 6.15], "N90": [3.94, 3.73, 2.26], "N91": [9.92, 4.64, 3.47], "N92": [5.26, 7.59, 8.43], "N93": [9.4, 5.9, 8.72], "N94": [4.79, 4.11, 5.09], "N95": [5.9, 1.79, 3.42], "N96": [3.23, 3.27, 7.09], "N97": [8.01, 3.02, 8.94], "N98": [3.1, 6.41, 6.32], "N99": [10.26, 9.9, 5.0], "N100": [9.12, 10.03, 2.12], "N101": [0.51, 2.34, 2.6], "N102": [4.54, 9.26, 3.49], "N103": [6.39, 0.22, 1.23], "N104": [1.79, 5.93, 1.28], "N105": [6.67, 7.82, 2.07], "N106": [5.6, 2.51, 0.18], "N107": [10.71, 8.84, 7.85], "H108": [8.68, 2.14, 4.41]}}, "gap_in_hse06_ev": 3.72, "gap_in_r2scan_ev": 2.96, "levels": [{"charges": "+2/+1", "above_valence_edge_in_hse06_ev": 2.51, "below_conduction_edge_in_hse06_ev": 1.22, "above_valence_edge_in_r2scan_ev": 1.81, "notes_on_hse06": ["Here the spin changes on the atoms beside the H, and hardly on the H itself."]}, {"charges": "+1/0", "above_valence_edge_in_hse06_ev": 1.99, "below_conduction_edge_in_hse06_ev": 1.73, "above_valence_edge_in_r2scan_ev": 1.46, "notes_on_hse06": ["Here the spin changes on the atoms beside the H, and hardly on the H itself."]}, {"charges": "0/−1", "above_valence_edge_in_hse06_ev": 3.27, "below_conduction_edge_in_hse06_ev": 0.46, "above_valence_edge_in_r2scan_ev": 2.58, "notes_on_hse06": ["Here a carrier lies mainly on the film's atoms beyond the defect's first neighbours at charge −1, in a trap that the film has anyway or that the defect made."]}, {"charges": "+2/0", "above_valence_edge_in_hse06_ev": 2.25, "below_conduction_edge_in_hse06_ev": 1.48, "above_valence_edge_in_r2scan_ev": 1.64}], "u_by_charge_in_hse06_ev": {"+1": -0.51}, "states_in_hse06": [{"charge": "+2", "unpaired_electrons": 0, "lowest_of_the_charges_tried_at_fermi_levels": "below 2.25 eV", "formation_energy_in_hse06_ev": -0.62, "formation_energy_in_r2scan_ev": 0.89, "correction_included_in_hse06_ev": 0.48, "bonds_of_the_added_H": "Al at 1.73, Al at 1.76 Å", "unpaired_electrons_tried_in_either_method": [0], "starts": {"HSE06": 1, "r²SCAN": 9}, "largest_force_ev_per_angstrom": 0.031, "relaxed_positions_of_atoms_that_moved_over_0.15_angstrom": {"Al2": [6.84, 1.4, 4.95], "Al26": [10.86, 9.74, 0.93], "Al31": [8.18, 4.21, 4.41], "Al44": [10.58, 0.25, 8.69], "Al46": [0.77, 9.48, 6.56], "Al52": [10.55, 1.28, 6.15], "Al53": [9.77, 1.42, 2.02], "N63": [10.23, 1.0, 10.45], "N66": [1.2, 0.89, 7.46], "N68": [9.27, 0.85, 7.39], "N69": [8.37, 5.03, 6.07], "H108": [8.18, 2.51, 4.75]}}, {"charge": "+1", "unpaired_electrons": 1, "carriers": "on or beside the defect", "formation_energy_in_hse06_ev": 1.89, "formation_energy_in_r2scan_ev": 2.71, "correction_included_in_hse06_ev": 0.13, "bonds_of_the_added_H": "Al at 1.73, Al at 1.75 Å", "atoms_with_most_spin": [{"atom": "Al31", "spin": 0.31, "from_the_added_atom_angstrom": 2.7, "bonds": "N at 1.88, N at 1.91, N at 1.93 Å"}, {"atom": "Al2", "spin": 0.24, "from_the_added_atom_angstrom": 2.6, "bonds": "N at 1.84, N at 1.89, N at 1.91 Å"}, {"atom": "H108", "spin": 0.13}], "unpaired_electrons_tried_in_either_method": [1], "starts": {"HSE06": 1, "r²SCAN": 18}, "largest_force_ev_per_angstrom": 0.013, "relaxed_positions_of_atoms_that_moved_over_0.15_angstrom": {"Al2": [6.85, 1.42, 4.97], "Al31": [8.14, 4.17, 4.43], "Al52": [10.18, 1.39, 5.63], "Al53": [9.7, 1.48, 2.48], "N69": [8.39, 5.01, 6.09], "N91": [9.82, 4.55, 3.56], "H108": [9.31, 1.73, 4.15]}}, {"charge": "0", "unpaired_electrons": 0, "carriers": "on or beside the defect", "lowest_of_the_charges_tried_at_fermi_levels": "above 2.25 eV and below 3.27 eV", "formation_energy_in_hse06_ev": 3.88, "formation_energy_in_r2scan_ev": 4.17, "bonds_of_the_added_H": "Al at 1.65, Al at 1.70 Å", "shortest_new_or_shortened_unbridged_contacts_between_the_films_cations": ["Al52–Al53 at 2.67 Å"], "other_minima": [{"uncorrected_energy_over_this_in_hse06_ev": 0.91, "unpaired_electrons": 2, "carriers": "some trapped elsewhere in the film"}], "unpaired_electrons_tried_in_either_method": [0, 2], "starts": {"HSE06": 2, "r²SCAN": 27}, "largest_force_ev_per_angstrom": 0.025, "relaxed_positions_of_atoms_that_moved_over_0.15_angstrom": {"Al2": [6.84, 1.39, 4.96], "Al29": [11.01, 4.51, 6.48], "Al31": [8.15, 4.24, 4.43], "Al52": [10.06, 1.43, 5.37], "Al53": [9.65, 1.51, 2.74], "N69": [8.34, 5.07, 6.09], "H108": [7.9, 2.7, 4.99]}}, {"charge": "−1", "unpaired_electrons": 1, "carriers": "some trapped elsewhere in the film", "lowest_of_the_charges_tried_at_fermi_levels": "above 3.27 eV", "formation_energy_in_hse06_ev": 7.15, "formation_energy_in_r2scan_ev": 6.75, "correction_included_in_hse06_ev": 0.22, "bonds_of_the_added_H": "Al at 1.66, Al at 1.69 Å", "shortest_new_or_shortened_unbridged_contacts_between_the_films_cations": ["Al52–Al53 at 2.67 Å"], "atoms_with_most_spin": [{"atom": "Al29", "spin": 0.32, "from_the_added_atom_angstrom": 3.8, "bonds": "N at 1.88, N at 1.92, N at 1.93 Å"}, {"atom": "Al6", "spin": 0.15, "from_the_added_atom_angstrom": 5.3, "bonds": "N at 1.79, N at 1.81, N at 1.84 Å"}, {"atom": "Al12", "spin": 0.11, "from_the_added_atom_angstrom": 3.4, "bonds": "N at 1.84, N at 2.00, N at 2.02, N at 2.07 Å"}], "unpaired_electrons_tried_in_either_method": [1], "starts": {"HSE06": 3, "r²SCAN": 32}, "largest_force_ev_per_angstrom": 0.023, "relaxed_positions_of_atoms_that_moved_over_0.15_angstrom": {"Al2": [6.84, 1.4, 4.96], "Al6": [10.56, 4.65, 9.16], "Al29": [10.9, 4.39, 6.59], "Al31": [8.11, 4.25, 4.4], "Al52": [10.08, 1.42, 5.38], "Al53": [9.66, 1.51, 2.75], "N69": [8.18, 5.12, 6.01], "N91": [9.81, 4.55, 3.55], "N99": [10.28, 9.74, 5.03], "N101": [0.62, 2.39, 2.52], "H108": [7.91, 2.7, 4.97]}}]}